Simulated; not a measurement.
{"formula": "Ge4Se3S", "space_group": "P-1", "property": "a dopant's or impurity's charge states, levels and formation energy", "of": {"defect": "Bi on Se's site", "site": ["Se", "2i", 0.3033, 0.2989, 0.3545]}, "series": ["Guests on Se's site in Ge4Se3S (P-1)", "Bi on Se's site in different crystals"], "results": {"r²SCAN+rVV10": {"method": {"name": "r²SCAN+rVV10 supercell at one k-point, searched from several starting structures in PBEsol, corrected for its size, and set against HSE06's band edges, with the energies of the states that are stable or nearly so from a larger supercell of 144 atoms at four k-points", "program": "VASP 6.6.1 for the supercells and the alignment of the band edges, and our DFT code for the host's permittivities, gap in HSE06 and competing phases, with our own scripts for the search, the relaxations and the size correction", "known_error": "As it's run here, 23 levels of single acceptors were 0.20 eV from measured ones on average, or 48% of their mean depth, and mostly too deep. It gave no value for 1 more, which may be the harder ones. The tests of the method as it's run here weren't blind: the calculation, and our rules for which values count, were refined after results on those cases had been seen, though nothing was fitted to them. With earlier builds and no larger supercell, a blind test missed our pass mark on 15 acceptors, whose depths were 0.20 eV from measured ones on average (75% of the mean depth), and mostly too large. Formation energies were checked only for 8 interstitial 3d metals in Si, and were 0.43 eV (16%) from measured ones on average, and mostly too low.", "formation_energies": "They are VASP's, all lowered by 0.01 eV, which is our DFT code's difference from it on single points at a charge of −1, each with its own elements. That is because VASP's PAW files here are lighter."}, "values": {"host_band_gap_in_HSE06_eV": 1.46, "stable_charges": [0, -1], "further_charges_may_be_stable": true, "transition_levels": [{"charges": "0/-1", "above_valence_band_eV": 0.32, "below_conduction_band_eV": 1.14}], "formation_energy_with_fermi_level_at_valence_band_top_eV": {"+3": 2.13, "0": 2.01, "-1": 2.33}, "formation_energy_with_fermi_level_in_mid_gap_eV": 1.6, "growth_for_these_energies": {"favours_the_defect": "most", "chemical_potentials_from_elements_at_0_K_eV": {"Bi": -0.37, "Se": -0.48}, "in_equilibrium_with": ["the phases into which the crystal would decompose, in its place", "elemental Ge", "solid GeSe from Alexandria", "solid Bi₂Se₃ from the Materials Project"]}, "unpaired_electrons": {"0": 1, "-1": 0}}, "bader_charges": {"method": "Bader's partition of r²SCAN+rVV10's density in our DFT code, on VASP's structures and spins, in units of e. They are usually much smaller than formal charges.", "by_the_cell's_charge": {"0": {"guest": 0.01, "atom_that_it_replaces": -0.68, "nearest_neighbours": [{"element": "Ge", "count": 5, "mean_charge": 0.59, "in_the_perfect_crystal": 0.73}]}, "−1": {"guest": -0.11, "atom_that_it_replaces": -0.68, "nearest_neighbours": [{"element": "Ge", "count": 6, "in_the_perfect_crystal": 0.73}]}}}, "second_code": {"method": "Our DFT code repeated the stable states in r²SCAN+rVV10 as single points on VASP's structures and spins, with its own PAW files and its own energies of the elements. It then searched each for a lower electronic state, with the spin free and the atoms held. The structures, the band edges, any change in a larger supercell and any hydrogen-like estimate are taken from the first calculation, so those aren't checked.", "levels_above_valence_band": {"(0/−1)": {"VASP_eV": 0.32, "dft_eV": 0.32, "difference_as_percent_of_the_gap": 0.3}}, "formation_energy_from_the_elements_in_mid_gap": {"VASP_eV": 1.72, "dft_eV": 1.71, "difference_as_percent": -0.3}, "search_by_charge": {"0": "It found no state more than 0.05 eV lower.", "−1": "It found no state more than 0.05 eV lower."}}}, "HSE06": {"method": {"name": "HSE06 supercell at one k-point, with the atoms relaxed from where r²SCAN+rVV10 left them after a search in PBEsol, and corrected for its size, with r²SCAN+rVV10's changes of energy in a larger supercell of 144 atoms at four k-points", "program": "Our DFT code, after the semilocal runs in VASP 6.6.1, with our own scripts for the search, the relaxations and the size correction", "known_error": "As it's run here, 22 levels of single acceptors were 0.12 eV from measured ones on average, or 29% of their mean depth. It gave no value for 2 more, which may be the harder ones. The tests of the method as it's run here weren't blind: the calculation, and our rules for which values count, were refined after results on those cases had been seen, though nothing was fitted to them."}, "values": {"host_band_gap_eV": 1.47, "stable_charges": [1, 0, -1], "transition_levels": [{"charges": "+1/0", "above_valence_band_eV": 0.27, "below_conduction_band_eV": 1.2, "doubt": "One of its states may have a widely spread carrier, so it is less sure"}, {"charges": "0/-1", "above_valence_band_eV": 0.48, "below_conduction_band_eV": 0.99, "doubt": "Its hole may be widely spread, which in so small a cell makes it too deep"}]}}, "DD-RSH-CAM": {"method": {"name": "DD-RSH-CAM supercell at one k-point, with the atoms relaxed from where r²SCAN+rVV10 left them after a search in PBEsol, and corrected for its size, with r²SCAN+rVV10's changes of energy in a larger supercell of 144 atoms at four k-points", "program": "Our DFT code, after the semilocal runs in VASP 6.6.1, with our own scripts for the search, the relaxations and the size correction", "known_error": "As it's run here, 20 levels of single acceptors were 0.53 eV from measured ones on average, or 122% of their mean depth, and mostly too deep. We count that as a miss. It gave no value for 4 more, which may be the harder ones. The tests of the method as it's run here weren't blind: the calculation, and our rules for which values count, were refined after results on those cases had been seen, though nothing was fitted to them."}, "values": {"host_band_gap_eV": 1.41, "stable_charges": [1, 0, -1], "transition_levels": [{"charges": "+1/0", "above_valence_band_eV": 0.3, "below_conduction_band_eV": 1.11, "doubt": "One of its states may have a widely spread carrier, so it is less sure"}, {"charges": "0/-1", "above_valence_band_eV": 0.49, "doubt": "Its hole may be widely spread, which in so small a cell makes it too deep"}]}}}, "formation_energy_from_the_elements_in_mid_gap": {"about": "The guest comes from its element at 0 K, and any atom that it replaces returns to its own, so no compound limits their chemical potentials. The Fermi level is in the middle of HSE06's gap, and each method has its own lowest charge there. The elements have r²SCAN's structures and magnetic orders in each method, but for weak moments and moves worth under 0.05 eV, and any change that r²SCAN found in a larger supercell is added in each. Unless it's noted otherwise, the r²SCAN and rev-vdW-DF2 values are VASP's, shifted by our DFT code's difference from it on single points in r²SCAN. The HSE06 value comes from the same code and supercells as its levels, with no dispersion forces. The rev-vdW-DF2 value comes from single points in VASP on r²SCAN's structures and spins, at each charge within 0.5 eV of the lowest in r²SCAN. HSE06's and rev-vdW-DF2's formation energies haven't been checked against measurements.", "r²SCAN+rVV10": {"program": "VASP, shifted towards our DFT code", "charge": -1, "energy_eV": 1.71}, "HSE06": {"program": "our DFT code", "charge": -1, "energy_eV": 1.75, "by_charge_with_fermi_level_at_valence_band_top_eV": {"+1": 1.74, "0": 2.01, "−1": 2.48}}, "rev-vdW-DF2": {"program": "VASP, shifted towards our DFT code", "charge": -1, "energy_eV": 1.65}, "agreement": {"on_the_sign": "they agree", "spread_eV": 0.1, "spread_as_percent_of_the_mean_size": 6}}, "explaining_quantities": {"about": "These are for the first supercell, and the charges that came out stable, except those whose energy is only an estimate. Each functional relaxes from the last one's structure, and stops once it's predicted to gain under 8 meV more (16 in r²SCAN, after its first step), so distances may be a few hundredths of an Å off its own minimum, or still the last one's. One k-point can split bonds that should be equal, by as much as 6% for a soft centre in a narrow gap, and so a splitting of that size doesn't show a real distortion. A guest's move off its site may be false too. Orbitals are Kohn–Sham ones at the supercell's one k-point, which misses the band edges, and count from that functional's own valence-band top with no correction for the cell's charge, so they aren't transition levels. The nearest atoms needn't all be bonded.", "host_band_edges_on_r²SCAN+rVV10's_structure_with_the_mean_potentials_aligned": {"r²SCAN+rVV10": {"valence_band_top_eV": 0.0, "conduction_band_bottom_eV": 1.1}, "HSE06": {"valence_band_top_eV": -0.16, "conduction_band_bottom_eV": 1.3}}, "host_static_permittivity_in_r²SCAN_principal_values": [17.0, 17.6, 21.9], "r²SCAN+rVV10": {"moments_and_shares": "within VASP's atomic spheres", "nearest_atoms_of_the_replaced_atom_Å": {"Ge": [2.56, 2.57, 2.57]}, "by_charge": {"0": {"no_atom_moved_in_this_functional": true, "nearest_atoms_Å": {"Ge": [2.77, 2.77, 2.83, 3.25, 3.25, 3.42]}, "guest_off_its_site_Å": 0.12, "largest_move_of_a_host_atom_Å": 0.35, "the_cell's_moment_μB": 1, "moment_on_the_guest_μB": 0.27, "highest_filled_orbital": {"eV": 0.14, "percent_on_the_guest": 23}, "lowest_empty_orbital": {"eV": 0.45, "percent_on_the_guest": 29}}, "-1": {"nearest_atoms_Å": {"Ge": [2.76, 2.77, 2.81, 3.11, 3.24, 3.25]}, "guest_off_its_site_Å": 0.18, "largest_move_of_a_host_atom_Å": 0.15, "the_cell's_moment_μB": 0, "highest_filled_orbital": {"eV": 0.16, "percent_on_the_guest": 22}, "lowest_empty_orbital": {"eV": 1.22, "percent_on_the_guest": 1}}}}, "HSE06": {"moments_and_shares": "Hirshfeld's and Voronoi's, in our DFT code", "nearest_atoms_of_the_replaced_atom_Å": {"Ge": [2.56, 2.56, 2.57]}, "by_charge": {"+1": {"nearest_atoms_Å": {"Ge": [2.78, 2.78, 2.89, 3.25, 3.26], "Se": [3.42, 3.44]}, "guest_off_its_site_Å": 0.28, "largest_move_of_a_host_atom_Å": 0.63, "the_cell's_moment_μB": 0, "highest_filled_orbital": {"eV": -0.06, "percent_on_the_guest": 10}, "lowest_empty_orbital": {"eV": 0.75, "percent_on_the_guest": 25}}, "0": {"nearest_atoms_Å": {"Ge": [2.76, 2.77, 2.82, 3.25, 3.25, 3.41]}, "guest_off_its_site_Å": 0.1, "largest_move_of_a_host_atom_Å": 0.33, "the_cell's_moment_μB": 1, "moment_on_the_guest_μB": 0.3, "highest_filled_orbital": {"eV": 0.18, "percent_on_the_guest": 19}, "lowest_empty_orbital": {"eV": 0.73, "percent_on_the_guest": 24}}, "-1": {"nearest_atoms_Å": {"Ge": [2.76, 2.76, 2.77, 3.12, 3.26, 3.27]}, "guest_off_its_site_Å": 0.16, "largest_move_of_a_host_atom_Å": 0.15, "the_cell's_moment_μB": 0, "highest_filled_orbital": {"eV": 0.2, "percent_on_the_guest": 17}, "lowest_empty_orbital": {"eV": 1.59, "percent_on_the_guest": 1}}}}, "DD-RSH-CAM": {"moments_and_shares": "Hirshfeld's and Voronoi's, in our DFT code", "nearest_atoms_of_the_replaced_atom_Å": {"Ge": [2.56, 2.57, 2.57]}, "by_charge": {"+1": {"nearest_atoms_Å": {"Ge": [2.79, 2.79, 2.9, 3.24, 3.25], "Se": [3.44, 3.46]}, "guest_off_its_site_Å": 0.28, "largest_move_of_a_host_atom_Å": 0.64, "the_cell's_moment_μB": 0, "highest_filled_orbital": {"eV": -0.05, "percent_on_the_guest": 10}, "lowest_empty_orbital": {"eV": 0.78, "percent_on_the_guest": 24}}, "0": {"nearest_atoms_Å": {"Ge": [2.78, 2.79, 2.83, 3.24, 3.24, 3.39]}, "guest_off_its_site_Å": 0.12, "largest_move_of_a_host_atom_Å": 0.35, "the_cell's_moment_μB": 1, "moment_on_the_guest_μB": 0.28, "highest_filled_orbital": {"eV": 0.19, "percent_on_the_guest": 18}, "lowest_empty_orbital": {"eV": 0.74, "percent_on_the_guest": 22}}, "-1": {"nearest_atoms_Å": {"Ge": [2.77, 2.77, 2.79, 3.12, 3.26, 3.27]}, "guest_off_its_site_Å": 0.15, "largest_move_of_a_host_atom_Å": 0.16, "the_cell's_moment_μB": 0, "highest_filled_orbital": {"eV": 0.19}, "lowest_empty_orbital": {"eV": 1.55, "percent_on_the_guest": 1}}}}}, "structure": {"host": {"relaxed_in": "r²SCAN+rVV10", "relaxed_by": "our DFT code", "cell": {"a": 5.879, "b": 5.879, "c": 11.485, "alpha": 101.76, "beta": 102.22, "gamma": 100.71}, "sites": [["Ge", "2i", 0.1277, 0.246, 0.1248], ["Ge", "2i", 0.2418, 0.616, 0.6208], ["Ge", "2i", 0.2437, 0.8702, 0.3798], ["Ge", "2i", 0.3627, 0.2547, 0.8678], ["Se", "2i", 0.2075, 0.697, 0.1512], ["Se", "2i", 0.2975, 0.8064, 0.8498], ["Se", "2i", 0.3033, 0.2989, 0.3545], ["S", "2i", 0.1889, 0.2112, 0.6502]], "starting_structure": "an ordered model of a disordered alloy, made by putting other elements into a structure from the Materials Project or the Crystallography Open Database and relaxing it with the learned potential PET-OMat"}, "defect_in_r²SCAN+rVV10": {"supercell_vectors_Å": [[-11.759, 0.017, -0.021], [3.539, -2.952, -10.849], [-3.71, -11.548, 0.007]], "the_16_nearest_atoms_from_the_guest_by_charge_Å": {"0": [["Ge", 0.01, -2.73, 0.46], ["Ge", 2.69, 0.48, 0.5], ["Ge", -0.48, 0.36, -2.76], ["Ge", -3.22, 0.34, 0.23], ["Ge", -0.93, 3.11, 0.22], ["Ge", -1.32, 1.01, 2.99], ["Se", 3.02, -0.1, -2.03], ["Se", 0.63, -2.96, -2.04], ["Se", -0.46, 2.88, -2.28], ["Se", -2.95, -0.09, -2.29], ["Se", 1.2, 1.45, 3.29], ["S", -1.26, -1.41, 3.32], ["S", -2.35, -3.0, -0.01], ["S", 2.57, 2.86, 0.03], ["Ge", 2.26, -1.79, 2.94], ["S", -3.3, 2.74, -0.02]], "-1": [["Ge", 0.07, -2.76, 0.21], ["Ge", 2.73, 0.39, 0.21], ["Ge", -0.37, 0.27, -2.77], ["Ge", -1.28, 0.94, 2.67], ["Ge", -3.22, 0.31, 0.12], ["Ge", -0.93, 3.11, 0.11], ["Se", 1.22, 1.41, 3.12], ["S", -1.26, -1.45, 3.14], ["Se", -0.42, 2.82, -2.4], ["Se", -2.88, -0.13, -2.41], ["S", 2.61, 2.79, -0.17], ["Se", 3.07, -0.13, -2.29], ["S", -2.32, -3.05, -0.19], ["Se", 0.63, -3.04, -2.28], ["Ge", 2.25, -1.82, 2.77], ["S", -3.29, 2.71, -0.2]]}}}, "notes": {"on all the methods": ["Charges from +3 to −1 were calculated, in a supercell of 64 atoms whose images lie 11.8 Å apart. There, at one mean-value k-point, away from Γ, VASP relaxed 153 defect structures with PBEsol, and then, with r²SCAN+rVV10, the best at each charge that the defect held. A relaxation stops, often at its first step in the second functional, once it is predicted to gain under 4 meV more in the first or 8 meV in the second (16 after its first step), and that gain is counted. One that runs out of steps may have up to 50 meV left. The size correction (after Kumagai and Oba) uses a static permittivity of 17 to 22 by axis. Of the structures in PBEsol, 36 began from random distortions on the reported site, at charges of +3, +2, +1, 0 and −1. Where PBEsol left other forms near the best there, the lowest few were relaxed in r²SCAN+rVV10 too. Last, eight in PBEsol began from the best structure of a nearby charge. That stage found no clearly lower state that is counted. Since the first supercell's size can decide between close structures, two more of them, at a charge of +3, were relaxed in r²SCAN+rVV10 in a larger one too. No clearly lower state came of that. Each of three sites of Se had its own search through the charges. The numbers here are for the site Se3, on which the defect costs least in r²SCAN+rVV10, to within 0.05 eV, at a charge of 0.", "Spin–orbit coupling is left out, and could move a level in the 6p shell of Bi by half an eV or more, though hardly one in its 6s shell.", "The levels on the other sites are only for information, and are from r²SCAN+rVV10's energies in the first supercell, counted from HSE06's valence-band top. On Se1 it costs as much in mid-gap, and has (+1/0) at 0.15 eV; (0/−1) at 0.31 eV. On Se2 it costs 0.02 eV more in mid-gap, and has (+1/0) at 0.15 eV; (0/−1) at 0.32 eV.", "Only the nearest neighbours are listed, so longer bonds may be left out.", "An element's sites are numbered in the order in which the structure lists them.", "Every value leaves out spin–orbit coupling, which in r²SCAN+rVV10 hardly changes the host's gap.", "The host was relaxed with its symmetry kept. On a coarser k-mesh that both codes took, VASP's gap with the supercell's PAW files differs from our DFT code's in HSE06 by −0.006 eV (−0.4%), and in DD-RSH-CAM by +0.026 eV (+1.8%).", "DD-RSH-CAM's share of exact exchange comes from the electronic permittivity in r²SCAN, and wasn't made self-consistent. Fitted to the screening in the random-phase approximation on r²SCAN's bands, its inverse range is 1.24 Å⁻¹.", "The search can still miss a lower structure. In 91 settled defects of a random sample, twelve further random starting structures at each charge that they held lowered the least energy at some Fermi level by over 0.1 eV in 11, in r²SCAN's first supercell. The median of those falls was 0.4 eV (17% of the gap), and the largest 1.9 eV. Counting unstable charges too, 27 of 424 states fell by over 0.1 eV. This record's values include no such further random structures.", "To scale any error here, 0.1 eV is 6.9% of this crystal's gap in HSE06. The tests and other runs of ours that the methods' notes cite mostly used earlier builds of the programs."], "on r²SCAN+rVV10": ["Aligned by the mean electrostatic potential, HSE06's valence-band top lies 0.16 eV below r²SCAN+rVV10's, and its conduction-band bottom 0.19 eV above r²SCAN+rVV10's, whose gap is 1.10 eV with the supercell's settings. Unless it is said below, a deep level stays put while those edges move, so its depth changes by that edge's shift.", "With r²SCAN+rVV10, VASP also relaxed the states that are stable or nearly so in a larger supercell, of 144 atoms whose images lie 15.6 Å apart, and corrected them likewise. That changed their energies by +0.12 eV at +3, +0.11 eV at +1, +0.02 eV at 0 and 0.00 eV at −1. In that cell they and the perfect crystal were last relaxed with four k-points in place of one, which by itself changed their energies by up to 0.02 eV, except that a state with a trapped or a widely spread carrier kept one, and takes that change from a state without it. The results include those changes, while the structures and the relaxation that follows a capture are the first cell's. Any other charge takes the change of the nearest one that was repeated. Counting from the valence-band top, the first cell alone gave (+1/0) at 0.18 eV; (0/−1) at 0.34 eV.", "No positive state was found to be stable in the gap (though the crossing (+3/0) lies only 0.04 eV inside the valence band). At a charge of 0 the hole has a wide orbital made of the band's own states, so that hole's energy is counted from the valence-band top, and moves with it from r²SCAN to HSE06.", "At a charge of −1, it has 6 Ge at 2.76 to 3.25 Å, where Se had 5 Ge at 2.55 to 3.40 Å. At a charge of 0, with one unpaired electron and 37% of the atoms' spin on one Bi, it has 5 Ge at 2.77 to 3.25 Å, where Se had 5 Ge at 2.55 to 3.40 Å.", "At a charge of +3 it or the atoms near it can rearrange, but the best such structure that was found misses being stable by 0.12 eV where it comes nearest: it has 5 Ge at 2.82 to 3.36 Å and 1 Se at 2.90 Å, where Se had 6 Ge at 2.55 to 3.40 Å (of which 1 Ge is now 3.51 Å away), and lies 0.4 Å off the site, and one Ge atom has moved 1.0 Å away from the defect's site.", "These energies put the crystal 31 meV per atom above its competing phases of other formulas, so it is taken as level with them, which narrows the chemical potentials' range or fixes them.", "The following capture's numbers are only for information, and aren't settled, since a carrier has a wide orbital, which so small a cell confines. At a charge of 0 the defect can capture an electron from the conduction-band bottom, which frees 1.14 eV. The atoms then move, by 4.6 amu^½ Å in mass-weighted distance, and give 0.22 eV to phonons, so the emission peaks at 0.91 eV. Of that relaxation, 0.05 eV is the correction for the cell's size, mostly for the ions' polarisation beyond it. The motion and its forces are only those within the cell. By the forces that set off that motion, the phonons' mean energy is 14 meV, and so the Huang–Rhys factor is 16. That makes the band 0.13 eV wide at half its height in the cold, and 0.26 eV at 300 K. The two states' parabolas cross 0.93 eV up, which is the classical barrier to capture without light. Any error in HSE06's gap passes into these energies.", "These further numbers aren't settled. States at a charge of +2 and +1 aren't counted, since a carrier is too loosely held for this method to be trusted on its energy. If they are counted, then by r²SCAN+rVV10's own states, at +3, +2, +1, 0 and −1, (+2/+1) lies 0.07 eV above the valence-band top, and (+1/0) lies 0.09 eV above the valence-band top. A carrier in a wide orbital is counted from its band edge there, and moves with it from r²SCAN to HSE06. The energy of so spread a hole depends on the cell. At its one k-point, the perfect crystal's highest filled level lies 0.16 eV below the valence-band top.", "The chemical potentials rest on energies at 0 K in r²SCAN+rVV10, by our DFT code, of the elements, the host and any competing phases, each relaxed within its symmetry and searched for lower magnetic states in small cells. Those phases were picked from lists of known and predicted crystals by earlier calculations and learned potentials' estimates, so one may have been missed. Unmeasured cells that seem to be only the host with a little of the guest weren't counted."], "on HSE06": ["Our DFT code then relaxed the perfect cell and five of the defect's structures in HSE06, on the same lattice but without dispersion forces. The perfect cell's atoms moved by up to 0.02 Å, which gained 0.02 eV, and the defect's structures were given the same moves beforehand. The valence-band top and the gap of 1.47 eV are HSE06's by our DFT code for the crystal's own cell, whose atoms were relaxed likewise, but on a k-mesh and with its symmetry kept. That widened the gap by 0.01 eV.", "A carrier that is widely spread in r²SCAN isn't shown to be localised in the hybrid. In so small a cell such a hole's exchange with itself and the size correction tend to make its level too deep, and it may really be shallow.", "The study in r²SCAN doesn't give +1 as a stable charge. In the hybrid, our test of the orbitals doesn't show the last carriers there to be the band's own. They may still lie largely on the host's atoms, so that charge is less sure.", "At each structure's end our DFT code searched for a lower electronic state, with the net spin free. The atoms were held in that search, so it can miss a state that is lower only once they have moved. For the states that count it found none more than 0.03 eV lower.", "With r²SCAN+rVV10, VASP also relaxed the states that are stable or nearly so in a larger supercell, of 144 atoms whose images lie 15.6 Å apart, and corrected them likewise. That changed their energies by +0.12 eV at +3, +0.11 eV at +1, +0.02 eV at 0 and 0.00 eV at −1. In that cell they and the perfect crystal were last relaxed with four k-points in place of one, which by itself changed their energies by up to 0.02 eV, except that a state with a trapped or a widely spread carrier kept one, and takes that change from a state without it. HSE06 wasn't run in that cell, and its energies at those charges are given the same changes. Any other charge takes the change of the nearest one that was repeated.", "As the Fermi level rises through the gap, the defect's charge goes from +1 to 0, then −1. (+1/0) lies 0.27 eV above the valence-band top and 1.20 eV below the conduction-band bottom. (0/−1) lies 0.48 eV above the valence-band top and 0.99 eV below the conduction-band bottom.", "Counting from the valence-band top, the study from r²SCAN+rVV10's energies, in HSE06's gap of 1.46 eV on r²SCAN's structure, has (0/−1) at 0.32 eV.", "At a charge of −1, it has 6 Ge at 2.76 to 3.27 Å, where Se had 5 Ge at 2.54 to 3.41 Å. At a charge of 0, with one unpaired electron and 30% of the atoms' spin on one Bi, it has 5 Ge at 2.76 to 3.25 Å, where Se had 5 Ge at 2.54 to 3.41 Å. At a charge of +1, it has 5 Ge at 2.78 to 3.26 Å, where Se had 5 Ge at 2.54 to 3.41 Å, and lies 0.3 Å off the site.", "At a charge of +3 it can rearrange, but the best such structure that was found misses being stable by 0.24 eV where it comes nearest: it has 5 Ge at 2.82 to 3.37 Å and 1 Se at 2.82 Å, where Se had 6 Ge at 2.54 to 3.41 Å (of which 1 Ge is now 3.47 Å away), and lies 0.4 Å off the site, and one Ge atom has moved 1.0 Å away from the defect's site.", "The defect's own relaxation in HSE06 gained 0.03 eV at +3, 0.03 eV at +2, 0.03 eV at +1, 0.01 eV at 0 and 0.02 eV at −1.", "The following capture's numbers are only for information, and aren't settled, since a carrier has a wide orbital, which so small a cell confines. At a charge of 0 the defect can capture an electron from the conduction-band bottom, which frees 0.99 eV. The atoms then move, by 4.3 amu^½ Å in mass-weighted distance, and give 0.24 eV to phonons, so the emission peaks at 0.75 eV. Of that relaxation, 0.05 eV is the correction for the cell's size, mostly for the ions' polarisation beyond it. The motion and its forces are only those within the cell. By the forces that set off that motion, the phonons' mean energy is 16 meV, and so the Huang–Rhys factor is 15. That makes the band 0.14 eV wide at half its height in the cold, and 0.27 eV at 300 K. The two states' parabolas cross 0.58 eV up, which is the classical barrier to capture without light. Any error in HSE06's gap passes into these energies.", "The charge 0 is stable by only 0.10 eV, which is within this method's error, so it may not be stable at all."], "on DD-RSH-CAM": ["Our DFT code then relaxed the perfect cell and five of the defect's structures in DD-RSH-CAM, on the same lattice but without dispersion forces. The perfect cell's atoms moved by up to 0.02 Å, which gained 0.01 eV, and the defect's structures were given the same moves beforehand. The valence-band top and the gap of 1.41 eV are DD-RSH-CAM's by our DFT code for the crystal's own cell, whose atoms were relaxed likewise, but on a k-mesh and with its symmetry kept. That hardly changed the gap. DD-RSH-CAM's share of exact exchange falls from 100% at short range to 8% at long range, which is the inverse of the crystal's electronic permittivity, and is half way between at 0.4 Å.", "A carrier that is widely spread in r²SCAN isn't shown to be localised in the hybrid. In so small a cell such a hole's exchange with itself and the size correction tend to make its level too deep, and it may really be shallow.", "The study in r²SCAN doesn't give +1 as a stable charge. In the hybrid, our test of the orbitals doesn't show the last carriers there to be the band's own. They may still lie largely on the host's atoms, so that charge is less sure.", "At each structure's end our DFT code searched for a lower electronic state, with the net spin free. The atoms were held in that search, so it can miss a state that is lower only once they have moved. For the states that count it found none more than 0.03 eV lower.", "With r²SCAN+rVV10, VASP also relaxed the states that are stable or nearly so in a larger supercell, of 144 atoms whose images lie 15.6 Å apart, and corrected them likewise. That changed their energies by +0.12 eV at +3, +0.11 eV at +1, +0.02 eV at 0 and 0.00 eV at −1. In that cell they and the perfect crystal were last relaxed with four k-points in place of one, which by itself changed their energies by up to 0.02 eV, except that a state with a trapped or a widely spread carrier kept one, and takes that change from a state without it. DD-RSH-CAM wasn't run in that cell, and its energies at those charges are given the same changes. Any other charge takes the change of the nearest one that was repeated.", "As the Fermi level rises through the gap, the defect's charge goes from +1 to 0, then −1. (+1/0) lies 0.30 eV above the valence-band top and 1.11 eV below the conduction-band bottom. (0/−1) lies 0.49 eV above the valence-band top and 0.93 eV below the conduction-band bottom.", "Counting from the valence-band top, the study from r²SCAN+rVV10's energies, in HSE06's gap of 1.5 eV, has (0/−1) at 0.32 eV. That puts (0/−1) 1.14 eV below HSE06's conduction-band bottom.", "At a charge of −1, it has 6 Ge at 2.77 to 3.27 Å, where Se had 5 Ge at 2.55 to 3.40 Å. At a charge of 0, with one unpaired electron, it has 5 Ge at 2.78 to 3.24 Å, where Se had 5 Ge at 2.55 to 3.40 Å. At a charge of +1, it has 5 Ge at 2.79 to 3.25 Å, where Se had 5 Ge at 2.55 to 3.40 Å, and lies 0.3 Å off the site.", "At a charge of +3 it can rearrange, but the best such structure that was found misses being stable by 0.15 eV where it comes nearest: it has 5 Ge at 2.82 to 3.37 Å and 1 Se at 2.85 Å, where Se had 6 Ge at 2.55 to 3.40 Å (of which 1 Ge is now 3.47 Å away), and lies 0.4 Å off the site, and one Ge atom has moved 1.0 Å away from the defect's site.", "The defect's own relaxation in DD-RSH-CAM gained 0.03 eV at +3, 0.02 eV at +2, 0.02 eV at +1, 0.01 eV at 0 and 0.02 eV at −1.", "The following capture's numbers are only for information, and aren't settled, since a carrier has a wide orbital, which so small a cell confines. At a charge of 0 the defect can capture an electron from the conduction-band bottom, which frees 0.93 eV. The atoms then move, by 4.1 amu^½ Å in mass-weighted distance, and give 0.22 eV to phonons, so the emission peaks at 0.71 eV. Of that relaxation, 0.05 eV is the correction for the cell's size, mostly for the ions' polarisation beyond it. The motion and its forces are only those within the cell. By the forces that set off that motion, the phonons' mean energy is 16 meV, and so the Huang–Rhys factor is 14. That makes the band 0.14 eV wide at half its height in the cold, and 0.25 eV at 300 K. The two states' parabolas cross 0.57 eV up, which is the classical barrier to capture without light. Any error in DD-RSH-CAM's gap passes into these energies.", "The charge 0 is stable by only 0.10 eV, which is within this method's error, so it may not be stable at all."]}, "run_times": ["HSE06 single point, with a search for lower states, in our DFT code, 2 runs (64 atoms): 112 to 206 s each on 8 vCPUs (AMD EPYC).", "HSE06 relaxation, with a search for lower states, in our DFT code, 6 runs (64 atoms): 131 to 1,520 s each on 8 vCPUs (AMD EPYC, Intel Xeon).", "HSE06 band edges of the host in our DFT code (16 atoms): 18 s on 16 vCPUs (AMD EPYC).", "HSE06 relaxation of the host's own cell in our DFT code (16 atoms): 236 s on 8 vCPUs (Intel Xeon).", "HSE06 band edges of the host in our DFT code (16 atoms): 35 s on 8 vCPUs (AMD EPYC).", "DD-RSH-CAM single point, with a search for lower states, in our DFT code, 2 runs (64 atoms): 311 to 317 s each on 8 vCPUs (AMD EPYC, Intel Xeon).", "DD-RSH-CAM relaxation, with a search for lower states, in our DFT code, 6 runs (64 atoms): 286 to 1,295 s each on 8 vCPUs (AMD EPYC, Intel Xeon).", "DD-RSH-CAM band edges of the host in our DFT code (16 atoms): 32 s on 16 vCPUs (AMD EPYC).", "DD-RSH-CAM relaxation of the host's own cell in our DFT code (16 atoms): 495 s on 8 vCPUs (Intel Xeon).", "DD-RSH-CAM band edges of the host in our DFT code (16 atoms): 177 s on 8 vCPUs (Intel Xeon).", "HSE06 single point of a reference in our DFT code, 2 runs (2 to 3 atoms): 16 to 17 s each on 8 vCPUs (AMD EPYC).", "r²SCAN+rVV10 single point, with a search for lower states, in our DFT code, 3 runs (64 atoms): 57 to 227 s each on 8 vCPUs (AMD EPYC, Intel Xeon).", "r²SCAN+rVV10 single point of a reference in our DFT code, 2 runs (2 to 3 atoms): 3 to 14 s each on 8 vCPUs (AMD EPYC, Intel Xeon)."]}